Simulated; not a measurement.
{"material": "amorphous Sn₄₈In₃₈Ge₁₄ oxide", "family": "amorphous oxide semiconductors", "design": {"base": "Sn", "second": "In", "second_percent": 38, "third": "Ge", "third_percent": 14, "fourth": null, "fourth_percent": 0}, "nominal_atomic_percent": {"Ge": 4.98, "In": 13.52, "O": 64.41, "Sn": 17.08}, "method": "One cell of this glass, which learned potentials quenched from the melt and DFT then relaxed. One cell's values scatter about the glass's. Springs kept the hot anions from pairing. So fast a quench leaves more disorder than a real glass has, and the composition may really crystallise or unmix. VASP then calculated the cells in r²SCAN+rVV10 at one k-point, without spin. A cell counts as relaxed if no force is over 0.15 eV/Å. A learned potential proposes how the ions follow a strain or a field, and directions in which it slides are pinned. That can leave one cell's modulus a fifth too high. The moduli are Voigt's averages, an upper bound. Neighbours are counted within 1.32 times the cation's usual distance to its three nearest anions, and their means are over the cations. The mean bond length averages each kind of bond's median. The formation energy is from the elements' crystals and molecules, whose runs had their own cutoff and k-meshes, with no correction. The electrons' responses are plain r²SCAN's. ε∞ is from our DFT code, by perturbation theory on a 3×3×3 mesh, with the cells as VASP had relaxed them. The ions' part of κ is VASP's, with Born charges from a finite field at one k-point. The spectrum is VASP's, of independent electrons on a 3×3×3 mesh, with the empty bands raised by HSE06's shift. Tauc's line is fitted where α is 30,000 to 200,000 per cm, and no gap is given where it ends well below the cells' lowest transitions. The index is at 633 nm, from our DFT code's ε∞, with that spectrum's dispersion.", "check_against_measurements": {"summary": "Against measurements on dense films and bulk glasses of oxides and oxynitrides, this method's mean error, and its root-mean-square error in a change, were: density 1% low and 5% (45 cases); Young's modulus 18% low and 21% (29 cases); index 1% high and 3% (34 cases); dielectric constant κ 3% low and 37% (76 cases); Tauc gap 13% low and 23% (31 cases, and 1 with no value). Over amorphous materials of all sorts, they were 1% high and 2% for 50 bond lengths, and 1% high and 13% for 53 coordination numbers. No formation energy or thermal conductivity was compared. Those cases had ε∞ from VASP's finite field at one k-point, so the index and κ with our DFT code's ε∞ haven't been compared with measurements.", "properties": {"density": {"bar": "met", "least_change_taken_as_resolved": "12%"}, "Young's modulus": {"bar": "missed, with an error in a change of 21% (23% among films), against a bar of 11% and 64% for predicting no change", "least_change_taken_as_resolved": "26%"}, "refractive index": {"bar": "missed, with an error in a change of 4.1% among films, against a bar of 3.5% and 19% for predicting no change", "least_change_taken_as_resolved": "7%"}, "dielectric constant κ": {"bar": "missed, with an error in a change of 37% (45% among films), against a bar of 15% and 90% for predicting no change", "least_change_taken_as_resolved": "57%"}, "mean bond length": {"bar": "missed, with an error in a change of 2.7% among films, against a bar of 2% and 22% for predicting no change", "least_change_taken_as_resolved": "4%"}, "mean coordination number": {"bar": "missed, with an error in a change of 13% (15% among films), against a bar of 10% and 69% for predicting no change", "least_change_taken_as_resolved": "17%"}}}, "atoms_in_the_cell": {"Ge": 5, "In": 14, "O": 67, "Sn": 18}, "density_g_per_cm3": 6.342, "youngs_modulus_gpa": 111.047, "mean_coordination": 5.568, "mean_bond_length_angstrom": 2.061, "formation_energy_ev_per_atom": -1.77, "static_dielectric_constant": 15.365, "refractive_index": 2.085, "bulk_modulus_gpa": 106.32, "shear_modulus_gpa": 41.875, "electronic_dielectric_constant": 4.144, "hse06_gap_between_levels_at_gamma_ev": 2.335, "failures": [], "structure_from_the_learned_potential": {"cubic_cell_side_angstrom": 11.097, "positions_angstrom": {"Ge": [[7.384, 10.224, 8.09], [9.032, 1.322, 9.927], [1.271, 4.049, 6.866], [0.961, 2.16, 2.565], [4.929, 10.4, 3.028]], "In": [[0.476, 3.237, 10.01], [4.924, 9.976, 10.429], [6.206, 1.893, 3.671], [3.466, 4.272, 4.068], [1.939, 7.407, 3.986], [9.323, 9.063, 10.702], [3.043, 1.043, 5.009], [1.681, 9.594, 1.608], [7.07, 5.539, 4.569], [3.426, 1.6, 0.899], [5.864, 3.124, 6.585], [4.427, 7.303, 1.666], [8.823, 8.241, 4.348], [0.428, 8.086, 6.724]], "O": [[0.535, 5.093, 0.043], [0.143, 9.812, 8.008], [5.651, 10.259, 8.359], [10.381, 1.828, 8.771], [10.65, 3.599, 2.561], [9.186, 10.045, 3.252], [6.231, 6.405, 1.255], [3.812, 6.451, 4.326], [10.113, 7.218, 8.057], [1.453, 5.231, 3.314], [1.263, 0.029, 5.636], [7.982, 8.898, 9.138], [4.73, 2.919, 8.269], [2.534, 8.052, 6.179], [3.694, 0.422, 6.992], [10.912, 3.896, 5.843], [6.111, 4.707, 10.279], [1.861, 3.134, 1.298], [1.803, 0.662, 1.796], [7.234, 2.008, 5.453], [3.237, 9.098, 8.556], [1.714, 2.339, 7.165], [4.175, 0.783, 10.225], [7.252, 6.102, 8.495], [0.355, 6.618, 5.196], [7.792, 1.644, 2.197], [6.573, 10.737, 3.614], [7.721, 9.302, 6.635], [9.97, 1.066, 5.995], [2.03, 2.567, 3.95], [1.579, 0.536, 9.042], [0.985, 9.262, 3.466], [8.053, 8.746, 1.222], [0.149, 9.61, 0.01], [4.514, 2.593, 5.024], [8.632, 11.071, 11.073], [8.056, 4.639, 1.291], [7.838, 3.494, 7.461], [1.334, 7.529, 9.443], [3.938, 5.841, 8.318], [9.778, 6.627, 2.946], [5.824, 10.451, 1.207], [6.134, 3.978, 3.237], [10.711, 1.183, 3.163], [5.58, 5.084, 5.928], [8.153, 0.628, 8.47], [9.444, 6.97, 10.955], [3.951, 5.069, 2.109], [2.812, 9.615, 11.018], [5.265, 7.92, 6.686], [7.233, 7.241, 3.396], [9.749, 4.513, 9.506], [8.78, 4.217, 4.504], [4.836, 7.924, 10.692], [8.421, 6.71, 5.757], [4.385, 1.021, 2.79], [7.976, 2.66, 10.443], [10.34, 2.042, 0.192], [2.653, 4.763, 6.061], [0.959, 4.804, 8.402], [2.241, 7.265, 1.75], [2.582, 2.989, 9.802], [10.241, 9.196, 5.527], [3.882, 9.094, 2.543], [4.733, 3.109, 0.423], [4.19, 10.355, 4.803], [3.271, 5.656, 10.803]], "Sn": [[9.023, 2.809, 5.958], [3.353, 7.287, 9.567], [3.283, 1.501, 8.589], [10.832, 6.191, 9.642], [8.24, 6.763, 1.592], [8.139, 7.503, 7.542], [2.016, 5.235, 1.348], [1.434, 9.684, 9.568], [4.04, 6.393, 6.332], [4.181, 9.563, 6.751], [4.232, 4.218, 9.746], [10.824, 10.682, 4.328], [10.618, 5.131, 4.065], [5.899, 4.451, 1.3], [0.326, 0.685, 7.362], [7.771, 10.658, 1.901], [7.819, 4.388, 9.274], [9.094, 2.949, 1.446]]}}, "structure_relaxed_by_dft": {"cubic_cell_side_angstrom": 11.069, "positions_angstrom": {"Ge": [[7.314, 10.277, 8.061], [9.003, 1.35, 9.872], [1.283, 4.04, 6.849], [0.983, 2.123, 2.57], [4.96, 10.32, 3.058]], "In": [[0.488, 3.217, 9.991], [4.929, 9.924, 10.439], [6.221, 1.939, 3.682], [3.478, 4.257, 4.063], [1.941, 7.356, 3.984], [9.325, 9.041, 10.621], [3.051, 1.037, 5.006], [1.697, 9.527, 1.59], [7.071, 5.615, 4.551], [3.481, 1.58, 0.952], [5.869, 3.132, 6.578], [4.437, 7.248, 1.692], [8.187, 8.77, 4.589], [0.331, 8.087, 6.637]], "O": [[0.519, 5.06, 0.054], [0.095, 9.782, 7.984], [5.6, 10.242, 8.384], [10.373, 1.828, 8.726], [10.637, 3.532, 2.607], [9.166, 10.043, 3.181], [6.256, 6.381, 1.311], [3.846, 6.446, 4.305], [10.062, 7.186, 8.025], [1.474, 5.181, 3.326], [1.276, 11.049, 5.616], [7.982, 8.93, 9.043], [4.744, 2.898, 8.264], [2.516, 8.036, 6.155], [3.702, 0.413, 6.972], [10.891, 3.882, 5.832], [6.067, 4.737, 10.26], [1.861, 3.087, 1.279], [1.895, 0.606, 1.863], [7.238, 1.952, 5.458], [3.208, 9.052, 8.515], [1.728, 2.322, 7.129], [4.127, 0.734, 10.229], [7.203, 6.101, 8.498], [0.38, 6.564, 5.211], [7.77, 1.624, 2.205], [6.647, 10.445, 3.638], [7.569, 9.36, 6.581], [9.965, 1.084, 5.952], [2.055, 2.544, 3.947], [1.586, 0.508, 8.995], [1.015, 9.202, 3.462], [8.011, 8.738, 1.134], [0.155, 9.636, 0.013], [4.525, 2.597, 5.03], [8.59, 11.042, 10.977], [8.048, 4.614, 1.229], [7.823, 3.518, 7.448], [1.311, 7.498, 9.446], [3.919, 5.844, 8.311], [9.834, 6.436, 2.771], [5.813, 10.475, 1.219], [6.167, 4.004, 3.239], [10.716, 1.11, 3.115], [5.597, 5.092, 5.923], [8.135, 0.688, 8.381], [9.42, 6.963, 10.891], [3.953, 5.009, 2.099], [2.815, 9.468, 10.957], [5.265, 7.913, 6.655], [7.208, 7.34, 3.389], [9.72, 4.489, 9.464], [8.739, 4.248, 4.544], [4.876, 7.864, 10.677], [8.324, 6.887, 5.708], [4.486, 0.998, 2.846], [7.907, 2.648, 10.394], [10.289, 2.031, 0.179], [2.679, 4.749, 6.052], [0.969, 4.796, 8.388], [2.243, 7.228, 1.752], [2.581, 2.981, 9.757], [10.08, 9.227, 5.512], [3.886, 9.063, 2.507], [4.77, 3.064, 0.417], [4.207, 10.308, 4.797], [3.244, 5.626, 10.79]], "Sn": [[9.01, 2.814, 5.968], [3.335, 7.279, 9.592], [3.294, 1.48, 8.579], [10.804, 6.162, 9.612], [8.263, 6.792, 1.627], [8.091, 7.493, 7.548], [1.998, 5.198, 1.358], [1.417, 9.639, 9.521], [4.042, 6.373, 6.325], [4.105, 9.508, 6.717], [4.214, 4.21, 9.72], [10.818, 10.589, 4.277], [10.584, 5.125, 4.054], [5.917, 4.431, 1.289], [0.33, 0.676, 7.316], [7.771, 10.633, 1.83], [7.785, 4.393, 9.281], [9.087, 2.948, 1.469]]}}, "run_times": ["r²SCAN response to a field in our DFT code, 4 runs (101 to 104 atoms): 29 to 33 s each on one H100."]}